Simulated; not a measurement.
{"formula": "CaTiSeO6", "space_group": "P-31c", "property": "orbital make-up of the electronic states", "method": {"name": "r²SCAN, with Löwdin's projections of the states", "program": "our DFT code", "known_error": "In our tests on 61 crystals, our DFT code and VASP agreed within 0.05 eV on a centre and 1 point on a share nine times in ten, but another choice of orbitals often changes a share by 10 to 60% of itself, and typically moves a centre by 0.1 eV, or by 0.3 for an early metal's d and 0.7 for a metal's p."}, "notes": ["Our DFT code projects the states on free atoms' orbitals, made orthogonal by Löwdin's method, and our own script averages over energy, so counts and shares are approximate.", "A shell's centre is the mean energy of the middle 80% of its filled states, over all its element's atoms, and its marks are the means around their 10% and 90% points. Its count includes its share of the bonds, so a formally empty shell has one too.", "What a shell has below the lowest energy that is counted, as in the 2s bands of N, O and F, is left out, so its count can be short.", "Energies are from the valence-band top, and states are counted down to −12 eV. A shell may have gaps between its marks, so its centre is a mean and needn't be a level. Weight in a distant band can pull a mark far out, and the centre too.", "The shares of the highest filled and the lowest empty state are means over any states that are degenerate with them. Those within 0.3 eV can differ, since a flatter band nearby can outweigh that state.", "The rest of the states lies in shells that aren't named, such as most elements' outer s, or in no orbital, as between the atoms. Most metals' empty p shells aren't projected on, so their neighbours' counts and shares take in part of that weight.", "The empty d shell of Ca is projected on for the shares, and not for the counts.", "The d shell of Ca is wide enough to take in part of the neighbours' states, so its weight in the filled states can be too high.", "These states are calculated without spin–orbit coupling, which would split Se 4p.", "The remaining notes are on the crystal's structure and ground state.", "The gap in r²SCAN is typically 20 to 30% too narrow, by our tests."], "structure": {"cell": {"a": 5, "c": 9.957}, "sites": [["Ca", "2b", 0, 0, 0], ["Ti", "2c", "1/3", "2/3", 0.25], ["Se", "2d", "2/3", "1/3", 0.25], ["O", "12i", 0.0238, 0.388, 0.6469]], "relaxed_in": "r²SCAN", "starting_structure": "a calculated one from the Alexandria database"}, "values": {"filled_shells": {"Ti 3d": {"electrons_per_atom": 1.9, "centre_eV": -2.7, "lower_mark_eV": -5.8, "upper_mark_eV": -0.9}, "Se 4p": {"electrons_per_atom": 1.3, "centre_eV": -5.92, "lower_mark_eV": -6.1, "upper_mark_eV": -5.2}, "O 2p": {"electrons_per_atom": 4.9, "centre_eV": -2.14, "lower_mark_eV": -5.5, "upper_mark_eV": -0.4}}, "shares_within_0.3_eV_of_the_valence_band_top_percent": {"O 2p": 97, "Ti 3d": 1, "Ca 3d": 1, "the rest": 1}, "shares_within_0.3_eV_of_the_conduction_band_bottom_percent": {"Ti 3d": 54, "O 2p": 24, "the rest": 21}, "shares_of_the_highest_filled_state_percent": {"O 2p": 98, "Ti 3d": 1, "the rest": 1}, "shares_of_the_lowest_empty_state_percent": {"Ti 3d": 57, "O 2p": 22, "the rest": 22}}, "ground_state": {"method": "r²SCAN", "program": "our DFT code", "energy_above_hull_meV_per_atom": 113, "magnetic_order": "none"}, "run_times": {"this_property": ["Our DFT code, r²SCAN single point with density of states, 2 runs (18 atoms, 108 k-points, 1,014-point k-mesh for the density of states): 15 to 16 s each on 16 vCPUs (AMD EPYC).", "Of these, the runs added for the analysis of the shells (methods run: r²SCAN) used 4.0 vCPU-minutes.", "Of these, the runs added for the analysis of the band edges (methods run: r²SCAN) used 4.3 vCPU-minutes.", "A calculation may also rest on runs that weren't added for it."]}}